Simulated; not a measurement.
{"material": "amorphous Al₀.₈Mg₀.₂O₁.₄ on 4H-SiC", "family": "amorphous insulators on GaN and silicon carbide", "design": {"channel": "4H-SiC", "host": "Al", "guest": "Mg", "share": 0.2, "nitrogen": 0}, "what": "one periodic stack of amorphous Al₀.₈Mg₀.₂O₁.₄ and 4H-SiC(0001), with two interfaces", "formula": "Al40Mg10C120H24O82Si120", "method": "Quenched from the melt with the learned potential PET-MAD, and partly relaxed in r²SCAN with the channel's inner planes held. The barriers use this stack's line-up, HSE06 edges for the channel, and dielectric-dependent PBE0 edges for the vibrating glass. The channel is two mirrored halves, whose backs are capped with hydrogen and face each other across a gap.", "check_against_measurements": {"summary": "Barriers for holes were compared with 18 photoemission values from three groups, mostly of simple oxides on GaN. A change of insulator within one group's values was 0.63 eV off, against 1.03 eV for predicting no change, but among the metal oxides alone it was hardly better than predicting no change. Barriers for electrons failed the same check (1.6 eV off, no better than no change), and oxynitrides, the interface's own dipole and the other properties are unchecked.", "properties": {"barrier for holes": {"bar": "missed, with an error in a change of 0.63 eV, where 0.5 was allowed and predicting no change gives 1.03", "least_change_taken_as_resolved": "0.65 eV"}}, "failed": {"barrier for electrons": "an error in a change of 1.63 eV, against a bar of 0.50 and 1.60 for predicting no change"}}, "known_limit": "Against 12 measured cases on GaN and SiC, ten of this method's conduction edges were within about 0.8 eV, as often high as low. MgO's was about 3 eV too low, and that of an oxide of Al and Ti 1.5 eV too high. So a change in the barrier for electrons between insulators was no better than predicting none.", "caveats": ["By our own rule, a cell is partly crystallised if its cations' strongest Bragg peak is over half a perfect crystal's. Glassy ones have 0.15 to 0.4 of it, and some lie between.", "The hybrid's gaps of these glasses can miss those of real films by about 2 eV either way. Silica's is 9.9 eV against a measured 8.9 (Afanas'ev and Stesmans, 2000), and MgO's barriers on GaN are 2.3 eV for holes and 0.1 for electrons, against a measured 1.2 and 2.8 (Supardan and colleagues, 2019)."], "against_photoemission": "This very pair wasn't compared. In the check's Al₂O₃ on 4H-SiC, the insulator's conduction edge over the channel's valence edge is 0.82 eV below one group's measured value, and the barrier for holes is 0.71 eV above one group's measured value. This design may miss by another amount.", "quench_ps": 13.8, "partly_crystallised": false, "strongest_bragg_peak_of_the_cations": 0.269, "barriers_ev": {"electrons": 1.343, "holes": 2.502}, "r2scan_gap_at_one_k_point_ev": 2.351, "largest_force_left_ev_angstrom": 0.105, "structure_from_learned_potential": {"lattice_angstrom": [[9.228, 5.328, 0.0], [-9.228, 5.328, 0.0], [0.0, 0.0, 45.478]], "sites_fractional": [["Si", 0.0042, 0.5061, 0.6027], ["Si", 0.1732, 0.8386, 0.6022], ["Si", 0.0036, 0.0071, 0.6029], ["Si", 0.1703, 0.3386, 0.6015], ["Si", 0.3327, 0.6684, 0.6024], ["Si", 0.3326, 0.1699, 0.6025], ["Si", 0.5057, 0.5084, 0.604], ["Si", 0.6681, 0.8362, 0.6024], ["Si", 0.5035, 0.0062, 0.6009], ["Si", 0.6723, 0.3388, 0.6033], ["Si", 0.8327, 0.6729, 0.6033], ["Si", 0.837, 0.175, 0.6024], ["C", 0.1682, 0.6699, 0.5884], ["C", 0.3366, 0.0057, 0.5881], ["C", 0.1681, 0.1716, 0.5881], ["C", 0.3368, 0.5039, 0.589], ["C", 0.5006, 0.836, 0.5891], ["C", 0.5031, 0.3382, 0.5905], ["C", 0.6684, 0.6716, 0.5882], ["C", 0.8351, 0.0052, 0.5895], ["C", 0.6706, 0.172, 0.5883], ["C", 0.8373, 0.5065, 0.5895], ["C", 0.0035, 0.8387, 0.5901], ["C", 0.0034, 0.3392, 0.5889], ["Si", 0.1666, 0.6669, 0.547], ["Si", 0.3337, 0.001, 0.5469], ["Si", 0.1668, 0.1674, 0.5469], ["Si", 0.3342, 0.5006, 0.5473], ["Si", 0.4999, 0.8333, 0.5472], ["Si", 0.5006, 0.3344, 0.548], ["Si", 0.6667, 0.6672, 0.5472], ["Si", 0.8335, 0.0008, 0.5475], ["Si", 0.6673, 0.1677, 0.547], ["Si", 0.834, 0.5013, 0.5476], ["Si", 0.0004, 0.8342, 0.5478], ["Si", 0.0004, 0.3343, 0.5471], ["C", 0.1667, 0.5, 0.5335], ["C", 0.3333, 0.8333, 0.5335], ["C", 0.1667, 1.0, 0.5335], ["C", 0.3333, 0.3333, 0.5335], ["C", 0.5, 0.6667, 0.5335], ["C", 0.5, 0.1667, 0.5335], ["C", 0.6667, 0.5, 0.5335], ["C", 0.8333, 0.8333, 0.5335], ["C", 0.6667, 1.0, 0.5335], ["C", 0.8333, 0.3333, 0.5335], ["C", 0.0, 0.6667, 0.5335], ["C", 0.0, 0.1667, 0.5335], ["Si", 0.1667, 0.5, 0.4919], ["Si", 0.3333, 0.8333, 0.4919], ["Si", 0.1667, 1.0, 0.4919], ["Si", 0.3333, 0.3333, 0.4919], ["Si", 0.5, 0.6667, 0.4919], ["Si", 0.5, 0.1667, 0.4919], ["Si", 0.6667, 0.5, 0.4919], ["Si", 0.8333, 0.8333, 0.4919], ["Si", 0.6667, 1.0, 0.4919], ["Si", 0.8333, 0.3333, 0.4919], ["Si", 0.0, 0.6667, 0.4919], ["Si", 0.0, 0.1667, 0.4919], ["C", 0.1667, 0.6667, 0.478], ["C", 0.3333, 0.0, 0.478], ["C", 0.1667, 0.1667, 0.478], ["C", 0.3333, 0.5, 0.478], ["C", 0.5, 0.8333, 0.478], ["C", 0.5, 0.3333, 0.478], ["C", 0.6667, 0.6667, 0.478], ["C", 0.8333, 0.0, 0.478], ["C", 0.6667, 0.1667, 0.478], ["C", 0.8333, 0.5, 0.478], ["C", 0.0, 0.8333, 0.478], ["C", 0.0, 0.3333, 0.478], ["Si", 0.1667, 0.6667, 0.4365], ["Si", 0.3333, 0.0, 0.4365], ["Si", 0.1667, 0.1667, 0.4365], ["Si", 0.3333, 0.5, 0.4365], ["Si", 0.5, 0.8333, 0.4365], ["Si", 0.5, 0.3333, 0.4365], ["Si", 0.6667, 0.6667, 0.4365], ["Si", 0.8333, 0.0, 0.4365], ["Si", 0.6667, 0.1667, 0.4365], ["Si", 0.8333, 0.5, 0.4365], ["Si", 0.0, 0.8333, 0.4365], ["Si", 0.0, 0.3333, 0.4365], ["C", 1.0, 0.5, 0.4228], ["C", 0.1667, 0.8333, 0.4228], ["C", 0.0, 0.0, 0.4228], ["C", 0.1667, 0.3333, 0.4228], ["C", 0.3333, 0.6667, 0.4228], ["C", 0.3333, 0.1667, 0.4228], ["C", 0.5, 0.5, 0.4228], ["C", 0.6667, 0.8333, 0.4228], ["C", 0.5, 1.0, 0.4228], ["C", 0.6667, 0.3333, 0.4228], ["C", 0.8333, 0.6667, 0.4228], ["C", 0.8333, 0.1667, 0.4228], ["Si", 1.0, 0.5, 0.3811], ["Si", 0.1667, 0.8333, 0.3811], ["Si", 0.0, 0.0, 0.3811], ["Si", 0.1667, 0.3333, 0.3811], ["Si", 0.3333, 0.6667, 0.3811], ["Si", 0.3333, 0.1667, 0.3811], ["Si", 0.5, 0.5, 0.3811], ["Si", 0.6667, 0.8333, 0.3811], ["Si", 0.5, 1.0, 0.3811], ["Si", 0.6667, 0.3333, 0.3811], ["Si", 0.8333, 0.6667, 0.3811], ["Si", 0.8333, 0.1667, 0.3811], ["C", 0.1667, 0.6667, 0.3673], ["C", 0.3333, 0.0, 0.3673], ["C", 0.1667, 0.1667, 0.3673], ["C", 0.3333, 0.5, 0.3673], ["C", 0.5, 0.8333, 0.3673], ["C", 0.5, 0.3333, 0.3673], ["C", 0.6667, 0.6667, 0.3673], ["C", 0.8333, 0.0, 0.3673], ["C", 0.6667, 0.1667, 0.3673], ["C", 0.8333, 0.5, 0.3673], ["C", 0.0, 0.8333, 0.3673], ["C", 0.0, 0.3333, 0.3673], ["H", 0.1667, 0.6667, 0.3437], ["H", 0.3333, 0.0, 0.3437], ["H", 0.1667, 0.1667, 0.3437], ["H", 0.3333, 0.5, 0.3437], ["H", 0.5, 0.8333, 0.3437], ["H", 0.5, 0.3333, 0.3437], ["H", 0.6667, 0.6667, 0.3437], ["H", 0.8333, 0.0, 0.3437], ["H", 0.6667, 0.1667, 0.3437], ["H", 0.8333, 0.5, 0.3437], ["H", 0.0, 0.8333, 0.3437], ["H", 0.0, 0.3333, 0.3437], ["Si", 0.9939, 0.5024, 0.9959], ["Si", 0.1628, 0.8355, 0.9982], ["Si", 0.9977, 0.9992, 0.0004], ["Si", 0.1734, 0.3377, 0.9979], ["Si", 0.3278, 0.6636, 0.001], ["Si", 0.3325, 0.1672, 0.0071], ["Si", 0.5045, 0.5068, 0.9992], ["Si", 0.6659, 0.832, 0.0014], ["Si", 0.5038, 0.9975, 0.0008], ["Si", 0.6585, 0.3235, 0.9983], ["Si", 0.8339, 0.6725, 0.0005], ["Si", 0.8397, 0.1662, 0.9984], ["C", 0.1609, 0.6672, 0.0125], ["C", 0.3351, 0.0001, 0.0128], ["C", 0.1649, 0.1665, 0.0137], ["C", 0.3355, 0.5004, 0.0138], ["C", 0.4979, 0.8311, 0.0152], ["C", 0.4991, 0.3352, 0.0134], ["C", 0.6679, 0.668, 0.015], ["C", 0.8339, 0.0003, 0.0141], ["C", 0.6707, 0.1655, 0.0133], ["C", 0.8264, 0.4976, 0.0117], ["C", 0.0006, 0.8356, 0.0145], ["C", 0.0033, 0.3374, 0.0112], ["Si", 0.1645, 0.6661, 0.0545], ["Si", 0.3334, 0.999, 0.0558], ["Si", 0.1659, 0.1669, 0.056], ["Si", 0.3337, 0.5003, 0.0551], ["Si", 0.4999, 0.8329, 0.0559], ["Si", 0.5006, 0.3346, 0.0558], ["Si", 0.6668, 0.667, 0.0558], ["Si", 0.8332, 0.0, 0.0555], ["Si", 0.6685, 0.1667, 0.055], ["Si", 0.8323, 0.4992, 0.0543], ["Si", 0.9996, 0.8331, 0.0555], ["Si", 0.0008, 0.335, 0.054], ["C", 0.1667, 0.5, 0.0691], ["C", 0.3333, 0.8333, 0.0691], ["C", 0.1667, 1.0, 0.0691], ["C", 0.3333, 0.3333, 0.0691], ["C", 0.5, 0.6667, 0.0691], ["C", 0.5, 0.1667, 0.0691], ["C", 0.6667, 0.5, 0.0691], ["C", 0.8333, 0.8333, 0.0691], ["C", 0.6667, 1.0, 0.0691], ["C", 0.8333, 0.3333, 0.0691], ["C", 0.0, 0.6667, 0.0691], ["C", 0.0, 0.1667, 0.0691], ["Si", 0.1667, 0.5, 0.1107], ["Si", 0.3333, 0.8333, 0.1107], ["Si", 0.1667, 1.0, 0.1107], ["Si", 0.3333, 0.3333, 0.1107], ["Si", 0.5, 0.6667, 0.1107], ["Si", 0.5, 0.1667, 0.1107], ["Si", 0.6667, 0.5, 0.1107], ["Si", 0.8333, 0.8333, 0.1107], ["Si", 0.6667, 1.0, 0.1107], ["Si", 0.8333, 0.3333, 0.1107], ["Si", 0.0, 0.6667, 0.1107], ["Si", 0.0, 0.1667, 0.1107], ["C", 0.1667, 0.6667, 0.1246], ["C", 0.3333, 0.0, 0.1246], ["C", 0.1667, 0.1667, 0.1246], ["C", 0.3333, 0.5, 0.1246], ["C", 0.5, 0.8333, 0.1246], ["C", 0.5, 0.3333, 0.1246], ["C", 0.6667, 0.6667, 0.1246], ["C", 0.8333, 0.0, 0.1246], ["C", 0.6667, 0.1667, 0.1246], ["C", 0.8333, 0.5, 0.1246], ["C", 0.0, 0.8333, 0.1246], ["C", 0.0, 0.3333, 0.1246], ["Si", 0.1667, 0.6667, 0.1661], ["Si", 0.3333, 0.0, 0.1661], ["Si", 0.1667, 0.1667, 0.1661], ["Si", 0.3333, 0.5, 0.1661], ["Si", 0.5, 0.8333, 0.1661], ["Si", 0.5, 0.3333, 0.1661], ["Si", 0.6667, 0.6667, 0.1661], ["Si", 0.8333, 0.0, 0.1661], ["Si", 0.6667, 0.1667, 0.1661], ["Si", 0.8333, 0.5, 0.1661], ["Si", 0.0, 0.8333, 0.1661], ["Si", 0.0, 0.3333, 0.1661], ["C", 1.0, 0.5, 0.1798], ["C", 0.1667, 0.8333, 0.1798], ["C", 0.0, 0.0, 0.1798], ["C", 0.1667, 0.3333, 0.1798], ["C", 0.3333, 0.6667, 0.1798], ["C", 0.3333, 0.1667, 0.1798], ["C", 0.5, 0.5, 0.1798], ["C", 0.6667, 0.8333, 0.1798], ["C", 0.5, 1.0, 0.1798], ["C", 0.6667, 0.3333, 0.1798], ["C", 0.8333, 0.6667, 0.1798], ["C", 0.8333, 0.1667, 0.1798], ["Si", 1.0, 0.5, 0.2215], ["Si", 0.1667, 0.8333, 0.2215], ["Si", 0.0, 0.0, 0.2215], ["Si", 0.1667, 0.3333, 0.2215], ["Si", 0.3333, 0.6667, 0.2215], ["Si", 0.3333, 0.1667, 0.2215], ["Si", 0.5, 0.5, 0.2215], ["Si", 0.6667, 0.8333, 0.2215], ["Si", 0.5, 1.0, 0.2215], ["Si", 0.6667, 0.3333, 0.2215], ["Si", 0.8333, 0.6667, 0.2215], ["Si", 0.8333, 0.1667, 0.2215], ["C", 0.1667, 0.6667, 0.2353], ["C", 0.3333, 0.0, 0.2353], ["C", 0.1667, 0.1667, 0.2353], ["C", 0.3333, 0.5, 0.2353], ["C", 0.5, 0.8333, 0.2353], ["C", 0.5, 0.3333, 0.2353], ["C", 0.6667, 0.6667, 0.2353], ["C", 0.8333, 0.0, 0.2353], ["C", 0.6667, 0.1667, 0.2353], ["C", 0.8333, 0.5, 0.2353], ["C", 0.0, 0.8333, 0.2353], ["C", 0.0, 0.3333, 0.2353], ["H", 0.1667, 0.6667, 0.2589], ["H", 0.3333, 0.0, 0.2589], ["H", 0.1667, 0.1667, 0.2589], ["H", 0.3333, 0.5, 0.2589], ["H", 0.5, 0.8333, 0.2589], ["H", 0.5, 0.3333, 0.2589], ["H", 0.6667, 0.6667, 0.2589], ["H", 0.8333, 0.0, 0.2589], ["H", 0.6667, 0.1667, 0.2589], ["H", 0.8333, 0.5, 0.2589], ["H", 0.0, 0.8333, 0.2589], ["H", 0.0, 0.3333, 0.2589], ["O", 0.1998, 0.6582, 0.8853], ["Al", 0.093, 0.1837, 0.7166], ["Al", 0.3535, 0.987, 0.662], ["O", 0.3228, 0.6614, 0.6386], ["Al", 0.178, 0.6844, 0.6639], ["Al", 0.683, 0.616, 0.941], ["O", 0.3386, 0.8289, 0.6809], ["O", 0.3312, 0.673, 0.7341], ["O", 0.0028, 0.4664, 0.7415], ["Al", 0.9063, 0.5294, 0.9262], ["Al", 0.4168, 0.2691, 0.808], ["O", 0.6569, 0.8808, 0.7329], ["O", 0.5074, 0.9776, 0.965], ["O", 0.5095, 0.0153, 0.6373], ["O", 0.9719, 0.7127, 0.914], ["O", 0.5745, 0.2965, 0.7916], ["O", 0.7268, 0.4301, 0.7385], ["Mg", 0.3437, 0.5076, 0.6637], ["O", 0.068, 0.2287, 0.9114], ["Al", 0.1766, 0.2891, 0.8377], ["Al", 0.2471, 0.0921, 0.8515], ["O", 0.3895, 0.2933, 0.9232], ["Al", 0.579, 0.2666, 0.7551], ["Al", 0.6763, 0.6826, 0.6654], ["O", 0.7102, 0.7199, 0.9096], ["O", 0.5042, 0.162, 0.6798], ["O", 0.843, 0.1929, 0.6392], ["Mg", 0.6675, 0.1214, 0.9409], ["Mg", 0.9371, 0.0828, 0.877], ["O", 0.9594, 0.6183, 0.7902], ["Al", 0.9923, 0.4749, 0.7824], ["O", 0.3831, 0.3929, 0.7882], ["O", 0.346, 0.2877, 0.8432], ["O", 0.9377, 0.4191, 0.9012], ["Al", 0.3166, 0.6899, 0.8054], ["O", 0.4617, 0.9916, 0.7325], ["Al", 0.0102, 0.8521, 0.9422], ["O", 0.6113, 0.1986, 0.9086], ["O", 0.8452, 0.1523, 0.9623], ["O", 0.8425, 0.7052, 0.9644], ["Al", 0.8474, 0.9066, 0.7246], ["O", 0.0091, 0.0294, 0.6389], ["Mg", 0.5084, 0.8367, 0.663], ["Mg", 0.6344, 0.7614, 0.8343], ["Al", 0.3199, 0.8352, 0.7449], ["O", 0.8136, 0.6704, 0.6388], ["O", 0.5323, 0.5199, 0.964], ["Al", 0.7524, 0.1385, 0.8206], ["O", 0.5124, 0.5301, 0.6397], ["O", 0.2377, 0.0064, 0.6872], ["O", 0.5172, 0.74, 0.8675], ["O", 0.2827, 0.4977, 0.9077], ["O", 0.2655, 0.2602, 0.6908], ["O", 0.7278, 0.1902, 0.7414], ["O", 0.9715, 0.7307, 0.8553], ["Al", 0.3763, 0.1811, 0.7011], ["Al", 0.1637, 0.1748, 0.6576], ["O", 0.3396, 0.8393, 0.7827], ["O", 0.1426, 0.8129, 0.7403], ["Al", 0.9989, 0.7716, 0.7656], ["O", 0.0828, 0.099, 0.8484], ["O", 0.5062, 0.6709, 0.6862], ["O", 0.8566, 0.7457, 0.7407], ["Al", 0.2214, 0.3784, 0.7776], ["O", 0.193, 0.3305, 0.9634], ["Al", 0.6612, 0.8459, 0.8942], ["O", 0.2004, 0.8397, 0.6376], ["O", 0.5678, 0.054, 0.8215], ["O", 0.4275, 0.2321, 0.7363], ["Al", 0.668, 0.1895, 0.6626], ["Mg", 0.9769, 0.0306, 0.8096], ["O", 0.1565, 0.5017, 0.6853], ["Mg", 0.8359, 0.013, 0.6635], ["O", 0.6936, 0.3388, 0.6388], ["Al", 0.8351, 0.3658, 0.7233], ["O", 0.4983, 0.8143, 0.9157], ["Al", 0.8985, 0.707, 0.8191], ["O", 0.0435, 0.9912, 0.718], ["Al", 0.373, 0.6757, 0.8922], ["Al", 0.0925, 0.8597, 0.7048], ["O", 0.7761, 0.0347, 0.9098], ["Al", 0.8424, 0.1498, 0.7675], ["Al", 0.3864, 0.9581, 0.8143], ["O", 0.8657, 0.2946, 0.7919], ["O", 0.6988, 0.5571, 0.6889], ["Al", 0.5116, 0.7016, 0.7245], ["O", 0.0347, 0.6941, 0.685], ["O", 0.0168, 0.5079, 0.6399], ["O", 0.9763, 0.9479, 0.9125], ["O", 0.3052, 0.1529, 0.6381], ["O", 0.4762, 0.689, 0.8048], ["O", 0.8427, 0.3447, 0.6853], ["O", 0.5649, 0.5922, 0.7429], ["Al", 0.0, 0.3456, 0.664], ["O", 0.6181, 0.2758, 0.9641], ["O", 0.2402, 0.9595, 0.8729], ["Al", 0.1119, 0.4554, 0.8895], ["O", 0.106, 0.2383, 0.8005], ["O", 0.1802, 0.3553, 0.7389], ["O", 0.151, 0.8549, 0.9633], ["O", 0.9749, 0.5099, 0.9607], ["O", 0.995, 0.8681, 0.7963], ["O", 0.0095, 0.1952, 0.6825], ["Al", 0.5567, 0.3052, 0.9277], ["Al", 0.1721, 0.5078, 0.7243], ["O", 0.2704, 0.7836, 0.833], ["O", 0.9228, 0.1021, 0.7397], ["Mg", 0.5581, 0.5819, 0.7864], ["O", 0.3127, 0.0744, 0.8152], ["O", 0.6522, 0.822, 0.9656], ["O", 0.6691, 0.836, 0.6388], ["O", 0.7166, 0.4816, 0.9254], ["O", 0.1696, 0.3365, 0.6388], ["O", 0.9962, 0.0018, 0.9642], ["O", 0.6712, 0.0392, 0.6828], ["O", 0.1778, 0.5216, 0.7886], ["Mg", 0.8443, 0.5363, 0.6651], ["Al", 0.6247, 0.0212, 0.7202], ["O", 0.1396, 0.4075, 0.8546], ["Al", 0.49, 0.8106, 0.9529], ["Al", 0.935, 0.083, 0.9347], ["Al", 0.2529, 0.3372, 0.9267], ["O", 0.803, 0.8711, 0.8644], ["O", 0.7971, 0.0291, 0.7972], ["Mg", 0.7758, 0.2342, 0.8866], ["Al", 0.7063, 0.578, 0.7264], ["Al", 0.1627, 0.7774, 0.8648], ["O", 0.8391, 0.1719, 0.8536], ["Al", 0.8872, 0.7884, 0.8882], ["O", 0.7179, 0.6525, 0.8147], ["O", 0.3332, 0.6671, 0.9657], ["O", 0.7993, 0.8455, 0.6878]]}, "structure_after_r2scan": {"lattice_angstrom": [[9.228, 5.328, 0.0], [-9.228, 5.328, 0.0], [0.0, 0.0, 45.478]], "sites_fractional": [["Si", 0.002, 0.502, 0.6028], ["Si", 0.1719, 0.8348, 0.6024], ["Si", 0.0009, 0.0026, 0.6027], ["Si", 0.1672, 0.3345, 0.6014], ["Si", 0.3306, 0.6647, 0.6026], ["Si", 0.3307, 0.1667, 0.6024], ["Si", 0.5038, 0.5044, 0.6039], ["Si", 0.6661, 0.8322, 0.6024], ["Si", 0.5014, 0.0027, 0.601], ["Si", 0.6699, 0.3347, 0.6035], ["Si", 0.8304, 0.6686, 0.6035], ["Si", 0.8343, 0.1704, 0.6024], ["C", 0.1663, 0.6664, 0.5885], ["C", 0.3348, 0.0026, 0.5882], ["C", 0.166, 0.1683, 0.588], ["C", 0.3346, 0.5004, 0.5891], ["C", 0.4987, 0.8328, 0.5892], ["C", 0.5014, 0.3349, 0.5904], ["C", 0.6669, 0.6683, 0.5882], ["C", 0.8329, 0.0015, 0.5894], ["C", 0.6684, 0.1683, 0.5883], ["C", 0.8352, 0.5028, 0.5896], ["C", 0.0019, 0.8349, 0.5903], ["C", 0.0009, 0.3354, 0.5889], ["Si", 0.1663, 0.6663, 0.5472], ["Si", 0.3335, 0.0005, 0.547], ["Si", 0.1665, 0.1669, 0.5469], ["Si", 0.3338, 0.5, 0.5474], ["Si", 0.4995, 0.8327, 0.5473], ["Si", 0.5004, 0.3337, 0.548], ["Si", 0.6665, 0.6667, 0.5472], ["Si", 0.8331, 0.0001, 0.5475], ["Si", 0.667, 0.167, 0.5471], ["Si", 0.8337, 0.5007, 0.5477], ["Si", 0.0002, 0.8334, 0.5479], ["Si", 1.0, 0.3337, 0.5471], ["C", 0.1667, 0.5, 0.5335], ["C", 0.3333, 0.8333, 0.5335], ["C", 0.1667, 1.0, 0.5335], ["C", 0.3333, 0.3333, 0.5335], ["C", 0.5, 0.6667, 0.5335], ["C", 0.5, 0.1667, 0.5335], ["C", 0.6667, 0.5, 0.5335], ["C", 0.8333, 0.8333, 0.5335], ["C", 0.6667, 1.0, 0.5335], ["C", 0.8333, 0.3333, 0.5335], ["C", 0.0, 0.6667, 0.5335], ["C", 0.0, 0.1667, 0.5335], ["Si", 0.1667, 0.5, 0.4919], ["Si", 0.3333, 0.8333, 0.4919], ["Si", 0.1667, 1.0, 0.4919], ["Si", 0.3333, 0.3333, 0.4919], ["Si", 0.5, 0.6667, 0.4919], ["Si", 0.5, 0.1667, 0.4919], ["Si", 0.6667, 0.5, 0.4919], ["Si", 0.8333, 0.8333, 0.4919], ["Si", 0.6667, 1.0, 0.4919], ["Si", 0.8333, 0.3333, 0.4919], ["Si", 0.0, 0.6667, 0.4919], ["Si", 0.0, 0.1667, 0.4919], ["C", 0.1667, 0.6667, 0.478], ["C", 0.3333, 0.0, 0.478], ["C", 0.1667, 0.1667, 0.478], ["C", 0.3333, 0.5, 0.478], ["C", 0.5, 0.8333, 0.478], ["C", 0.5, 0.3333, 0.478], ["C", 0.6667, 0.6667, 0.478], ["C", 0.8333, 0.0, 0.478], ["C", 0.6667, 0.1667, 0.478], ["C", 0.8333, 0.5, 0.478], ["C", 0.0, 0.8333, 0.478], ["C", 0.0, 0.3333, 0.478], ["Si", 0.1667, 0.6667, 0.4365], ["Si", 0.3333, 0.0, 0.4365], ["Si", 0.1667, 0.1667, 0.4365], ["Si", 0.3333, 0.5, 0.4365], ["Si", 0.5, 0.8333, 0.4365], ["Si", 0.5, 0.3333, 0.4365], ["Si", 0.6667, 0.6667, 0.4365], ["Si", 0.8333, 0.0, 0.4365], ["Si", 0.6667, 0.1667, 0.4365], ["Si", 0.8333, 0.5, 0.4365], ["Si", 0.0, 0.8333, 0.4365], ["Si", 0.0, 0.3333, 0.4365], ["C", 1.0, 0.5, 0.4228], ["C", 0.1667, 0.8333, 0.4228], ["C", 0.0, 0.0, 0.4228], ["C", 0.1667, 0.3333, 0.4228], ["C", 0.3333, 0.6667, 0.4228], ["C", 0.3333, 0.1667, 0.4228], ["C", 0.5, 0.5, 0.4228], ["C", 0.6667, 0.8333, 0.4228], ["C", 0.5, 1.0, 0.4228], ["C", 0.6667, 0.3333, 0.4228], ["C", 0.8333, 0.6667, 0.4228], ["C", 0.8333, 0.1667, 0.4228], ["Si", 1.0, 0.5, 0.3811], ["Si", 0.1667, 0.8333, 0.3811], ["Si", 0.0, 0.0, 0.3811], ["Si", 0.1667, 0.3333, 0.3811], ["Si", 0.3333, 0.6667, 0.3811], ["Si", 0.3333, 0.1667, 0.3811], ["Si", 0.5, 0.5, 0.3811], ["Si", 0.6667, 0.8333, 0.3811], ["Si", 0.5, 1.0, 0.3811], ["Si", 0.6667, 0.3333, 0.3811], ["Si", 0.8333, 0.6667, 0.3811], ["Si", 0.8333, 0.1667, 0.3811], ["C", 0.1667, 0.6667, 0.3673], ["C", 0.3333, 0.0, 0.3673], ["C", 0.1667, 0.1667, 0.3673], ["C", 0.3333, 0.5, 0.3673], ["C", 0.5, 0.8333, 0.3673], ["C", 0.5, 0.3333, 0.3673], ["C", 0.6667, 0.6667, 0.3673], ["C", 0.8333, 0.0, 0.3673], ["C", 0.6667, 0.1667, 0.3673], ["C", 0.8333, 0.5, 0.3673], ["C", 0.0, 0.8333, 0.3673], ["C", 0.0, 0.3333, 0.3673], ["H", 0.1667, 0.6667, 0.3437], ["H", 0.3333, 0.0, 0.3437], ["H", 0.1667, 0.1667, 0.3437], ["H", 0.3333, 0.5, 0.3437], ["H", 0.5, 0.8333, 0.3437], ["H", 0.5, 0.3333, 0.3437], ["H", 0.6667, 0.6667, 0.3437], ["H", 0.8333, 0.0, 0.3437], ["H", 0.6667, 0.1667, 0.3437], ["H", 0.8333, 0.5, 0.3437], ["H", 0.0, 0.8333, 0.3437], ["H", 0.0, 0.3333, 0.3437], ["Si", 0.9933, 0.4993, 0.996], ["Si", 0.1623, 0.8332, 0.9982], ["Si", 0.9967, 0.9964, 0.0004], ["Si", 0.1728, 0.3347, 0.9982], ["Si", 0.3271, 0.6613, 0.0009], ["Si", 0.3321, 0.1655, 0.0067], ["Si", 0.5043, 0.5044, 0.9993], ["Si", 0.665, 0.8302, 0.0013], ["Si", 0.5022, 0.995, 0.0007], ["Si", 0.658, 0.321, 0.9985], ["Si", 0.8332, 0.6698, 0.0005], ["Si", 0.8394, 0.1637, 0.9985], ["C", 0.1605, 0.6649, 0.0124], ["C", 0.3342, 0.9983, 0.0128], ["C", 0.1642, 0.1639, 0.0138], ["C", 0.335, 0.4985, 0.0137], ["C", 0.4969, 0.8291, 0.0152], ["C", 0.4987, 0.3331, 0.0135], ["C", 0.6677, 0.6666, 0.0149], ["C", 0.8332, 0.9981, 0.0141], ["C", 0.67, 0.163, 0.0133], ["C", 0.8262, 0.4956, 0.0117], ["C", 0.9998, 0.8332, 0.0144], ["C", 0.0029, 0.3351, 0.0113], ["Si", 0.1643, 0.6657, 0.0544], ["Si", 0.3333, 0.9989, 0.0557], ["Si", 0.1657, 0.1663, 0.0559], ["Si", 0.3337, 0.5, 0.055], ["Si", 0.4998, 0.8325, 0.0558], ["Si", 0.5003, 0.3341, 0.0558], ["Si", 0.6667, 0.6668, 0.0556], ["Si", 0.833, 0.9994, 0.0553], ["Si", 0.6684, 0.1661, 0.0549], ["Si", 0.832, 0.4988, 0.0542], ["Si", 0.9994, 0.8328, 0.0554], ["Si", 0.0008, 0.3346, 0.0539], ["C", 0.1667, 0.5, 0.0691], ["C", 0.3333, 0.8333, 0.0691], ["C", 0.1667, 1.0, 0.0691], ["C", 0.3333, 0.3333, 0.0691], ["C", 0.5, 0.6667, 0.0691], ["C", 0.5, 0.1667, 0.0691], ["C", 0.6667, 0.5, 0.0691], ["C", 0.8333, 0.8333, 0.0691], ["C", 0.6667, 1.0, 0.0691], ["C", 0.8333, 0.3333, 0.0691], ["C", 0.0, 0.6667, 0.0691], ["C", 0.0, 0.1667, 0.0691], ["Si", 0.1667, 0.5, 0.1107], ["Si", 0.3333, 0.8333, 0.1107], ["Si", 0.1667, 1.0, 0.1107], ["Si", 0.3333, 0.3333, 0.1107], ["Si", 0.5, 0.6667, 0.1107], ["Si", 0.5, 0.1667, 0.1107], ["Si", 0.6667, 0.5, 0.1107], ["Si", 0.8333, 0.8333, 0.1107], ["Si", 0.6667, 1.0, 0.1107], ["Si", 0.8333, 0.3333, 0.1107], ["Si", 0.0, 0.6667, 0.1107], ["Si", 0.0, 0.1667, 0.1107], ["C", 0.1667, 0.6667, 0.1246], ["C", 0.3333, 0.0, 0.1246], ["C", 0.1667, 0.1667, 0.1246], ["C", 0.3333, 0.5, 0.1246], ["C", 0.5, 0.8333, 0.1246], ["C", 0.5, 0.3333, 0.1246], ["C", 0.6667, 0.6667, 0.1246], ["C", 0.8333, 0.0, 0.1246], ["C", 0.6667, 0.1667, 0.1246], ["C", 0.8333, 0.5, 0.1246], ["C", 0.0, 0.8333, 0.1246], ["C", 0.0, 0.3333, 0.1246], ["Si", 0.1667, 0.6667, 0.1661], ["Si", 0.3333, 0.0, 0.1661], ["Si", 0.1667, 0.1667, 0.1661], ["Si", 0.3333, 0.5, 0.1661], ["Si", 0.5, 0.8333, 0.1661], ["Si", 0.5, 0.3333, 0.1661], ["Si", 0.6667, 0.6667, 0.1661], ["Si", 0.8333, 0.0, 0.1661], ["Si", 0.6667, 0.1667, 0.1661], ["Si", 0.8333, 0.5, 0.1661], ["Si", 0.0, 0.8333, 0.1661], ["Si", 0.0, 0.3333, 0.1661], ["C", 1.0, 0.5, 0.1798], ["C", 0.1667, 0.8333, 0.1798], ["C", 0.0, 0.0, 0.1798], ["C", 0.1667, 0.3333, 0.1798], ["C", 0.3333, 0.6667, 0.1798], ["C", 0.3333, 0.1667, 0.1798], ["C", 0.5, 0.5, 0.1798], ["C", 0.6667, 0.8333, 0.1798], ["C", 0.5, 1.0, 0.1798], ["C", 0.6667, 0.3333, 0.1798], ["C", 0.8333, 0.6667, 0.1798], ["C", 0.8333, 0.1667, 0.1798], ["Si", 1.0, 0.5, 0.2215], ["Si", 0.1667, 0.8333, 0.2215], ["Si", 0.0, 0.0, 0.2215], ["Si", 0.1667, 0.3333, 0.2215], ["Si", 0.3333, 0.6667, 0.2215], ["Si", 0.3333, 0.1667, 0.2215], ["Si", 0.5, 0.5, 0.2215], ["Si", 0.6667, 0.8333, 0.2215], ["Si", 0.5, 1.0, 0.2215], ["Si", 0.6667, 0.3333, 0.2215], ["Si", 0.8333, 0.6667, 0.2215], ["Si", 0.8333, 0.1667, 0.2215], ["C", 0.1667, 0.6667, 0.2353], ["C", 0.3333, 0.0, 0.2353], ["C", 0.1667, 0.1667, 0.2353], ["C", 0.3333, 0.5, 0.2353], ["C", 0.5, 0.8333, 0.2353], ["C", 0.5, 0.3333, 0.2353], ["C", 0.6667, 0.6667, 0.2353], ["C", 0.8333, 0.0, 0.2353], ["C", 0.6667, 0.1667, 0.2353], ["C", 0.8333, 0.5, 0.2353], ["C", 0.0, 0.8333, 0.2353], ["C", 0.0, 0.3333, 0.2353], ["H", 0.1667, 0.6667, 0.2589], ["H", 0.3333, 0.0, 0.2589], ["H", 0.1667, 0.1667, 0.2589], ["H", 0.3333, 0.5, 0.2589], ["H", 0.5, 0.8333, 0.2589], ["H", 0.5, 0.3333, 0.2589], ["H", 0.6667, 0.6667, 0.2589], ["H", 0.8333, 0.0, 0.2589], ["H", 0.6667, 0.1667, 0.2589], ["H", 0.8333, 0.5, 0.2589], ["H", 0.0, 0.8333, 0.2589], ["H", 0.0, 0.3333, 0.2589], ["O", 0.1937, 0.6364, 0.8854], ["Al", 0.0853, 0.1673, 0.7166], ["Al", 0.3523, 0.9788, 0.662], ["O", 0.3203, 0.6557, 0.639], ["Al", 0.1768, 0.6754, 0.664], ["Al", 0.6831, 0.6052, 0.9409], ["O", 0.3375, 0.8229, 0.6822], ["O", 0.3287, 0.6637, 0.7338], ["O", 0.9959, 0.4558, 0.7412], ["Al", 0.906, 0.5174, 0.9259], ["Al", 0.4043, 0.2342, 0.8056], ["O", 0.6494, 0.8632, 0.7329], ["O", 0.5044, 0.9732, 0.9649], ["O", 0.5073, 0.0105, 0.6375], ["O", 0.9697, 0.7014, 0.9141], ["O", 0.5493, 0.2383, 0.7881], ["O", 0.6988, 0.3901, 0.7367], ["Mg", 0.3383, 0.4946, 0.6637], ["O", 0.0665, 0.2221, 0.9117], ["Al", 0.1764, 0.2676, 0.8375], ["Al", 0.2406, 0.0657, 0.8506], ["O", 0.3865, 0.279, 0.9247], ["Al", 0.5419, 0.2068, 0.7511], ["Al", 0.6717, 0.6704, 0.6654], ["O", 0.7093, 0.7094, 0.9099], ["O", 0.5011, 0.1542, 0.6803], ["O", 0.8383, 0.185, 0.6393], ["Mg", 0.6673, 0.1177, 0.9419], ["Mg", 0.9352, 0.0664, 0.8771], ["O", 0.956, 0.5999, 0.7898], ["Al", 0.9876, 0.4557, 0.7821], ["O", 0.3777, 0.3671, 0.7874], ["O", 0.3429, 0.2595, 0.8416], ["O", 0.9351, 0.4024, 0.9016], ["Al", 0.3121, 0.6672, 0.8048], ["O", 0.4734, 0.002, 0.7367], ["Al", 0.0087, 0.8437, 0.9421], ["O", 0.6102, 0.1885, 0.9089], ["O", 0.8447, 0.148, 0.9623], ["O", 0.8412, 0.6996, 0.9643], ["Al", 0.8436, 0.8868, 0.7245], ["O", 0.004, 0.0224, 0.6387], ["Mg", 0.5037, 0.8247, 0.663], ["Mg", 0.6256, 0.7317, 0.8349], ["Al", 0.3237, 0.8302, 0.745], ["O", 0.8103, 0.6623, 0.6389], ["O", 0.5329, 0.5156, 0.9642], ["Al", 0.7439, 0.115, 0.8212], ["O", 0.5091, 0.5234, 0.6396], ["O", 0.234, 0.9988, 0.686], ["O", 0.5125, 0.7188, 0.8681], ["O", 0.2837, 0.4851, 0.9088], ["O", 0.259, 0.255, 0.6893], ["O", 0.7398, 0.1719, 0.7401], ["O", 0.9664, 0.7108, 0.855], ["Al", 0.3678, 0.1761, 0.6991], ["Al", 0.1579, 0.1672, 0.6567], ["O", 0.3447, 0.8219, 0.7825], ["O", 0.145, 0.8053, 0.7404], ["Al", 0.9942, 0.7528, 0.765], ["O", 0.079, 0.0775, 0.8486], ["O", 0.5005, 0.6574, 0.6862], ["O", 0.8497, 0.721, 0.7401], ["Al", 0.2165, 0.3564, 0.7771], ["O", 0.1924, 0.3229, 0.9638], ["Al", 0.6571, 0.8316, 0.894], ["O", 0.2021, 0.8334, 0.6378], ["O", 0.5597, 0.026, 0.8251], ["O", 0.3974, 0.2097, 0.7354], ["Al", 0.6647, 0.1813, 0.6625], ["Mg", 0.9689, 0.0092, 0.8099], ["O", 0.1527, 0.4922, 0.6853], ["Mg", 0.8302, 0.0015, 0.6634], ["O", 0.6899, 0.3312, 0.6389], ["Al", 0.8266, 0.3478, 0.7235], ["O", 0.4952, 0.8037, 0.9153], ["Al", 0.8923, 0.6852, 0.8187], ["O", 0.0384, 0.9741, 0.7168], ["Al", 0.3687, 0.6603, 0.8926], ["Al", 0.0943, 0.8498, 0.7044], ["O", 0.7739, 0.0222, 0.9097], ["Al", 0.8417, 0.1316, 0.7679], ["Al", 0.3816, 0.934, 0.815], ["O", 0.8632, 0.276, 0.792], ["O", 0.6926, 0.543, 0.6886], ["Al", 0.5065, 0.6841, 0.7245], ["O", 0.0339, 0.6848, 0.6848], ["O", 0.0145, 0.5016, 0.64], ["O", 0.9755, 0.9381, 0.912], ["O", 0.3018, 0.1493, 0.6378], ["O", 0.4685, 0.6607, 0.8053], ["O", 0.8381, 0.3339, 0.6851], ["O", 0.5574, 0.5727, 0.7426], ["Al", 0.995, 0.3362, 0.6641], ["O", 0.6171, 0.2704, 0.9644], ["O", 0.2379, 0.9359, 0.8722], ["Al", 0.1087, 0.4296, 0.8907], ["O", 0.1027, 0.2168, 0.8004], ["O", 0.1716, 0.3408, 0.7385], ["O", 0.1511, 0.8523, 0.9634], ["O", 0.9729, 0.5028, 0.9608], ["O", 0.9822, 0.8455, 0.7957], ["O", 0.001, 0.1841, 0.683], ["Al", 0.5558, 0.2951, 0.9279], ["Al", 0.1664, 0.4966, 0.7244], ["O", 0.2603, 0.7559, 0.8321], ["O", 0.9232, 0.0779, 0.7414], ["Mg", 0.5515, 0.5568, 0.7864], ["O", 0.2969, 0.0405, 0.8142], ["O", 0.6504, 0.8216, 0.9656], ["O", 0.6655, 0.8291, 0.6387], ["O", 0.716, 0.4711, 0.9254], ["O", 0.1626, 0.329, 0.6387], ["O", 0.9931, 0.995, 0.964], ["O", 0.6638, 0.0269, 0.6827], ["O", 0.1731, 0.5003, 0.7877], ["Mg", 0.8413, 0.5265, 0.6648], ["Al", 0.626, 0.0078, 0.7203], ["O", 0.1411, 0.384, 0.8557], ["Al", 0.4878, 0.8069, 0.9525], ["Al", 0.9314, 0.0744, 0.9348], ["Al", 0.2526, 0.3261, 0.9277], ["O", 0.7987, 0.854, 0.8641], ["O", 0.7901, 0.0095, 0.7973], ["Mg", 0.7717, 0.2162, 0.8865], ["Al", 0.6941, 0.5497, 0.7263], ["Al", 0.1567, 0.7533, 0.8643], ["O", 0.8369, 0.1548, 0.8536], ["Al", 0.8851, 0.7749, 0.8881], ["O", 0.7098, 0.624, 0.815], ["O", 0.3319, 0.6646, 0.9657], ["O", 0.7921, 0.8329, 0.6876]]}, "definitions": "The barrier for holes is the channel's valence edge less the insulator's, and that for electrons is the insulator's conduction edge less the channel's. By our own rule, the glass's valence edge passes over one filled level for every 20 anions, which in oxides usually puts it 0.2 to 0.7 eV under the highest, and with nitrogen can put it further. Its conduction edge passes over up to as many empty levels that are spread over fewer than ten atoms.", "run_times": ["r²SCAN and HSE06 on the channel's crystal (8 atoms): 8 s on 16 vCPUs (Intel Xeon).", "melt, quench and vibrations of the glass with PET-MAD, 6 runs (120 atoms): 1,024 to 1,135 s each on 4 vCPUs (Intel Xeon).", "r²SCAN relaxation of the glass in the DFT code, 6 runs (120 atoms): 125 to 513 s each on 16 vCPUs (AMD EPYC, Intel Xeon).", "levels of the glass in the DFT code, once with HSE06 and twice with dielectric-dependent PBE0, 6 runs (120 atoms): 179 to 343 s each on 16 vCPUs (AMD EPYC, Intel Xeon).", "melt and quench of the insulator on the channel with PET-MAD, 10 runs (300 atoms): 950 to 1,777 s each on 16 vCPUs (AMD EPYC, Intel Xeon).", "r²SCAN relaxation of the stack in the DFT code, 10 runs (396 atoms): 153 to 339 s each on 16 vCPUs (Intel Xeon)."]}